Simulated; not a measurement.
{"formula": "LaNiP", "space_group": "P6_3/mmc", "property": "shifts of the vibrations at Γ with pressure", "method": {"name": "harmonic modes at Γ, from force constants by perturbation theory in r²SCAN, in cells with 2% less and more volume, with the shape and atoms relaxed", "program": "The DFT code, with our own scripts for the modes and their slopes", "known_error": "In our only test on a metal, Sb, the slope was nearly twice the measured one, while in 14 insulators without moments, half of 62 measured slopes, all under 10 cm⁻¹ per GPa, were met within 0.4."}, "notes": ["A Grüneisen parameter is −d ln ν/d ln V, and a slope is that times the frequency over the bulk modulus, both at zero pressure and 0 K.", "In our tests, two codes' Grüneisen parameters differed by up to 0.15 for lines above 170 cm⁻¹, and mostly by up to 0.4 for those from 90 to 150, and none under 90 was compared. For a line near 90 cm⁻¹ that pressure softens fast, they were −5.9 and −4.4.", "In our tests on 20 non-magnetic metals in r²SCAN, 1.5 times the k-points along each axis changed the highest line's Grüneisen parameter by 3% or less in 18, and by 10 and 14% in the other two.", "The k-points can move a metal's low modes far: in our tests a denser mesh raised one by half in one metal, and made a large imaginary one real in another."], "caution": "Some of these results are doubtful; see the notes after them.", "structure": {"cell": {"a": 4.014, "c": 16.477}, "sites": [["La", "2a", 0, 0, 0], ["La", "2b", 0, 0, 0.25], ["Ni", "4f", "1/3", "2/3", 0.1236], ["P", "4f", "1/3", "2/3", 0.6255]], "relaxed_in": "r²SCAN", "starting_structure": "a calculated one from the Materials Project"}, "values": {"highest_mode_slope_cm-1_per_GPa": 5.9, "highest_mode_gruneisen_parameter": 2.33, "least_gruneisen_parameter_of_modes_from_50_cm-1": 0.4, "modes": [{"frequency_cm-1": 54, "symmetry": "E2g", "allowed_in": "Raman", "gruneisen_parameter": 1.9, "slope_cm-1_per_GPa": 0.9, "kinetic_energy_and_motion": "La 68%, Ni 22%"}, {"frequency_cm-1": 56, "symmetry": "E2u", "allowed_in": "neither Raman nor infrared", "gruneisen_parameter": 1.7, "slope_cm-1_per_GPa": 0.8, "kinetic_energy_and_motion": "La 65%, Ni 24%"}, {"frequency_cm-1": 86, "symmetry": "B1g", "allowed_in": "neither Raman nor infrared", "gruneisen_parameter": 2.4, "slope_cm-1_per_GPa": 1.8, "kinetic_energy_and_motion": "La 73%, Ni 20%"}, {"frequency_cm-1": 86, "symmetry": "B2u", "allowed_in": "neither Raman nor infrared", "gruneisen_parameter": 1.7, "slope_cm-1_per_GPa": 1.3, "kinetic_energy_and_motion": "La 63%, Ni 33%"}, {"frequency_cm-1": 90, "symmetry": "E1u", "allowed_in": "infrared", "gruneisen_parameter": 2.0, "slope_cm-1_per_GPa": 1.6, "kinetic_energy_and_motion": "La 99%"}, {"frequency_cm-1": 110, "symmetry": "A2u", "allowed_in": "infrared", "gruneisen_parameter": 1.6, "slope_cm-1_per_GPa": 1.5, "kinetic_energy_and_motion": "Ni 74%, La 24%"}, {"frequency_cm-1": 111, "symmetry": "E1g", "allowed_in": "Raman", "gruneisen_parameter": 2.0, "slope_cm-1_per_GPa": 2.0, "kinetic_energy_and_motion": "Ni 80%, P 20%"}, {"frequency_cm-1": 114, "symmetry": "B1g", "allowed_in": "neither Raman nor infrared", "gruneisen_parameter": 0.4, "slope_cm-1_per_GPa": 0.4, "kinetic_energy_and_motion": "Ni 76%"}, {"frequency_cm-1": 122, "symmetry": "E2g", "allowed_in": "Raman", "gruneisen_parameter": 2.2, "slope_cm-1_per_GPa": 2.4, "kinetic_energy_and_motion": "Ni 57%, La 31%"}, {"frequency_cm-1": 124, "symmetry": "A1g", "allowed_in": "Raman", "gruneisen_parameter": 0.7, "slope_cm-1_per_GPa": 0.7, "kinetic_energy_and_motion": "Ni 98%"}, {"frequency_cm-1": 124, "symmetry": "B2u", "allowed_in": "neither Raman nor infrared", "gruneisen_parameter": 1.5, "slope_cm-1_per_GPa": 1.6, "kinetic_energy_and_motion": "Ni 67%, La 28%"}, {"frequency_cm-1": 129, "symmetry": "A2u", "allowed_in": "infrared", "gruneisen_parameter": 2.6, "slope_cm-1_per_GPa": 3.0, "kinetic_energy_and_motion": "La 99%"}, {"frequency_cm-1": 130, "symmetry": "E2u", "allowed_in": "neither Raman nor infrared", "gruneisen_parameter": 2.0, "slope_cm-1_per_GPa": 2.4, "kinetic_energy_and_motion": "Ni 56%, La 34%"}, {"frequency_cm-1": 132, "symmetry": "E1u", "allowed_in": "infrared", "gruneisen_parameter": 2.1, "slope_cm-1_per_GPa": 2.5, "kinetic_energy_and_motion": "Ni 52%, La 39%"}, {"frequency_cm-1": 204, "symmetry": "A2u", "allowed_in": "infrared", "gruneisen_parameter": 1.41, "slope_cm-1_per_GPa": 2.6, "kinetic_energy_and_motion": "P 84%, La 16%"}, {"frequency_cm-1": 207, "symmetry": "B1g", "allowed_in": "neither Raman nor infrared", "gruneisen_parameter": 1.59, "slope_cm-1_per_GPa": 3.0, "kinetic_energy_and_motion": "P 83%"}, {"frequency_cm-1": 241, "symmetry": "B2u", "allowed_in": "neither Raman nor infrared", "gruneisen_parameter": 1.61, "slope_cm-1_per_GPa": 3.5, "kinetic_energy_and_motion": "P 91%"}, {"frequency_cm-1": 242, "symmetry": "A1g", "allowed_in": "Raman", "gruneisen_parameter": 1.32, "slope_cm-1_per_GPa": 2.9, "kinetic_energy_and_motion": "P 98%"}, {"frequency_cm-1": 275, "symmetry": "E2u", "allowed_in": "neither Raman nor infrared", "gruneisen_parameter": 2.37, "slope_cm-1_per_GPa": 5.8, "kinetic_energy_and_motion": "P 79%, Ni 20%; stretches Ni–P"}, {"frequency_cm-1": 278, "symmetry": "E1u", "allowed_in": "infrared", "gruneisen_parameter": 2.33, "slope_cm-1_per_GPa": 5.8, "kinetic_energy_and_motion": "P 77%, Ni 22%; stretches Ni–P"}, {"frequency_cm-1": 281, "symmetry": "E1g", "allowed_in": "Raman", "gruneisen_parameter": 2.38, "slope_cm-1_per_GPa": 6.0, "kinetic_energy_and_motion": "P 80%, Ni 20%; stretches Ni–P"}, {"frequency_cm-1": 284, "symmetry": "E2g", "allowed_in": "Raman", "gruneisen_parameter": 2.33, "slope_cm-1_per_GPa": 5.9, "kinetic_energy_and_motion": "P 79%, Ni 21%; stretches Ni–P"}], "bulk_modulus_GPa": 111, "percent_change_of_axes_for_1_percent_of_volume": {"a": 0.27, "c": 0.45}}, "ground_state": {"method": "r²SCAN", "program": "dft", "energy_above_hull_meV_per_atom": 11, "magnetic_order": "none"}, "notes_on_the_results": {"notes": ["If it's really a metal, free electrons largely hide the infrared lines.", "A separate calculation of its harmonic spectrum, by frozen waves, found no imaginary mode at its own wavevectors.", "The remaining notes are on the crystal's structure and ground state.", "The crystal lies 11 meV per atom above another structure of this formula, in space group P6_3/mmc too but with its atoms arranged differently."]}, "run_times": {"this_property": ["r²SCAN relaxation in a fixed cell, 7 runs (12 atoms, 432 k-points): from 6 s (1 step) to 21 s (4 steps) on 16 vCPUs (AMD EPYC), summing to 84 s.", "r²SCAN DFPT Γ-point phonons with their ground state, 3 runs (12 atoms, 432 k-points): 9.6 to 14 min each on 16 vCPUs (AMD EPYC), summing to 35 min.", "Together these used 9.6 vCPU-hours."]}}